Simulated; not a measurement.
{"formula": "ZnMnF6", "space_group": "P-31c", "property": "refractive index and optical absorption", "method": {"name": "r²SCAN+U by independent particles, moved to HSE06's gap, without excitons, local fields, phonons or spin–orbit coupling", "program": "dft", "known_error": "We have no test on magnets, and in our tests on 54 other crystals with direct gaps over 1.2 eV, it missed the refractive index measured below the gap by 3% on average."}, "notes": ["In a magnet one shift for all transitions is crude, and those within an ion's own shell, which colour many such crystals, are missing.", "The onsets share the error of HSE06's gap. In our tests on 44 magnetic insulators of 3d metals, HSE06 missed the measured gap, mostly an edge of absorption, by 0.7 eV on average, and was usually too wide.", "The remaining notes are on the crystal's structure and ground state.", "In our tests on five chlorides and bromides, the gap in r²SCAN with a U was up to 1.5 eV too narrow. We have tested no fluoride, whose gap may be several eV too narrow.", "r²SCAN+U can choose the wrong magnetic order, or give one to a crystal that really has none."], "caution": "The crystal's structure or ground state is in some doubt; see the notes after the results.", "values": {"refractive_index_at_long_wavelengths": 1.7, "electronic_permittivity": 2.88, "refractive_index_at_589_nm": 1.73, "refractive_index_at_589_nm_by_polarisation": {"across c": 1.73, "along c": 1.75}, "birefringence_at_long_wavelengths": 0.021, "birefringence_at_589_nm": 0.024, "abbe_number": 27, "onset_of_direct_absorption_at_1_per_μm_eV": 4.9, "onset_above_band_gap_eV": 0.1, "onset_of_direct_absorption_at_10_per_μm_eV": 5.05, "direct_absorption_at_589_nm_per_μm": 0, "efficiency_of_an_ideal_solar_cell_0.5_μm_thick_by_direct_absorption_percent": 0.0}, "structure": {"cell": {"a": 4.831, "c": 9.017}, "sites": [["Zn", "2c", "1/3", "2/3", 0.25], ["Mn", "2b", 0, 0, 0], ["F", "12i", 0.0167, 0.314, 0.1168]], "relaxed_in": "r²SCAN+U (U = 1.7 eV on Mn)", "starting_structure": "a calculated one from the Alexandria database"}, "ground_state": {"method": "r²SCAN+U", "program": "dft", "energy_above_hull_meV_per_atom": 8, "magnetic_order": "ferromagnetic", "kind_of_order_is_decided_in_this_method": false}, "notes_on_the_results": {"notes": ["Every transition is moved up by 1.59 eV, which makes the least direct gap 4.83 eV, as in HSE06. The band gap in HSE06 is 4.80 eV, and without a phonon or the flip of a spin nothing is absorbed between the two.", "The transition across r²SCAN+U's least direct gap, at M, is forbidden or nearly so: its Kane energy 2|p|²/m is under 0.01 eV. The first transition at that point whose mean Kane energy is 1 eV or more lies 1.96 eV higher.", "The polarisations' onsets lie close together: their spread, from where one reaches 1 per μm to where all do, is 0.05 eV.", "Up to 12 eV, the mean ε₂, smoothed by 0.1 eV, has 5 peaks, of which the lowest in energy and the most prominent are 3.6 at 5.4 eV, 5.0 at 7.1 eV, 2.8 at 8.6 eV and 1.5 at 10.3 eV.", "The remaining notes are on the crystal's structure and ground state.", "The crystal lies 8 meV per atom above another structure of this formula, one from the Materials Project in space group R-3.", "The magnetic order is undecided, since the lowest states are too close to rank with confidence.", "The gap depends on the order: in r²SCAN+U and on the same k-points, another state, with opposed spins and no net moment, has a gap that is 0.14 eV wider."]}, "run_times": {"this_property": ["HSE06 single point with band energies (16 atoms, 32 k-points, bands at 1 k-point, spin-polarised): 18 s on 16 vCPUs (AMD EPYC).", "r²SCAN+U single point with independent-particle optics (16 atoms, 256 k-points, 125 bands, k·p interpolation between the k-points, spin-polarised): 34 s on 16 vCPUs (AMD EPYC).", "r²SCAN+U single point with independent-particle optics (16 atoms, 256 k-points, 1 k-point for the optics, 34 empty bands, spin-polarised): 17 s on 16 vCPUs (AMD EPYC).", "Together these used 18 vCPU-minutes."]}}